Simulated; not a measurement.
{"formula": "CaAgFeF6", "space_group": "P4_2nm", "property": "infrared spectrum", "method": {"name": "r²SCAN+U (U = 2.5 eV on Fe), from the harmonic vibrations at Γ and the Born charges, with those charges from Berry phases, and with the electronic permittivity in HSE06", "program": "dft", "known_error": "In our tests of r²SCAN on 200 measured infrared and Raman lines of 41 crystals, half of the frequencies were within 1.6% and nine in ten within 7%, soft ones worst, but no intensity was compared with a measurement; none of those tests was on a magnet."}, "notes": ["In our tests HSE06's electronic permittivity was 5% below the measured one in MnO, and 7 to 25% below PBEsol+U's in four oxides.", "By symmetry, the optical modes are 3B1 + 9B2, seen in Raman spectra alone; 8A1 + 14E, seen in both Raman and infrared spectra; and 3A2, seen in neither.", "Only a few kinds of bond are examined in naming a mode's motion, so it may also stretch others.", "The lines are at their harmonic, transverse frequencies. Stability away from Γ wasn't calculated. Intensities are areas, averaged over directions and for a mole of the formula as it's written. A relative one has the largest as 100, and is null where symmetry forbids the line. Brackets give the direction of the field that is absorbed. Only the main shares of the kinetic energy are given.", "The remaining notes are on the crystal's structure and ground state.", "In our tests on five chlorides and bromides, the gap in r²SCAN with a U was up to 1.5 eV too narrow. We have tested no fluoride, whose gap may be several eV too narrow.", "r²SCAN+U can choose the wrong magnetic order, or give one to a crystal that really has none."], "caution": "Some of these results are doubtful; see the notes after them.", "values": {"infrared_active_lines": 22, "strongest_line_cm-1": 433, "its_intensity_km_per_mol": 718, "total_intensity_km_per_mol": 2693, "highest_polar_longitudinal_frequency_cm-1": 559, "lines": [{"frequency_cm-1": 23, "symmetry": "B1", "relative_intensity": null, "raman_active": true, "kinetic_energy": "F 100%", "motion": "turns FeF₆ groups"}, {"frequency_cm-1": 34, "symmetry": "E (⊥ c)", "relative_intensity": 0, "raman_active": true, "kinetic_energy": "Ag 75%, F 17%"}, {"frequency_cm-1": 50, "symmetry": "A2", "relative_intensity": null, "raman_active": false, "kinetic_energy": "F 100%", "motion": "turns FeF₆ groups"}, {"frequency_cm-1": 58, "symmetry": "E (⊥ c)", "relative_intensity": 0, "raman_active": true, "kinetic_energy": "F 52%, Fe 27%, Ca 18%", "motion": "shifts FeF₆ groups"}, {"frequency_cm-1": 77, "symmetry": "B2", "relative_intensity": null, "raman_active": true, "kinetic_energy": "Ag 79%"}, {"frequency_cm-1": 99, "symmetry": "E (⊥ c)", "relative_intensity": 11, "raman_active": true, "kinetic_energy": "Ag 53%, F 35%"}, {"frequency_cm-1": 115, "symmetry": "E (⊥ c)", "relative_intensity": 4, "raman_active": true, "kinetic_energy": "F 77%", "motion": "turns FeF₆ groups"}, {"frequency_cm-1": 126, "symmetry": "A2", "relative_intensity": null, "raman_active": false, "kinetic_energy": "F 100%", "motion": "bends FeF₆ groups"}, {"frequency_cm-1": 131, "symmetry": "A1 (∥ c)", "relative_intensity": 3, "raman_active": true, "kinetic_energy": "Ag 65%, F 18%"}, {"frequency_cm-1": 143, "symmetry": "B1", "relative_intensity": null, "raman_active": true, "kinetic_energy": "F 100%", "motion": "bends FeF₆ groups"}, {"frequency_cm-1": 160, "symmetry": "E (⊥ c)", "relative_intensity": 0, "raman_active": true, "kinetic_energy": "F 71%, Ca 23%"}, {"frequency_cm-1": 165, "symmetry": "B2", "relative_intensity": null, "raman_active": true, "kinetic_energy": "Fe 44%, F 44%", "motion": "shifts FeF₆ groups"}, {"frequency_cm-1": 175, "symmetry": "E (⊥ c)", "relative_intensity": 15, "raman_active": true, "kinetic_energy": "F 67%, Ca 27%"}, {"frequency_cm-1": 197, "symmetry": "B2", "relative_intensity": null, "raman_active": true, "kinetic_energy": "F 47%, Ca 44%"}, {"frequency_cm-1": 206, "symmetry": "E (⊥ c)", "relative_intensity": 5, "raman_active": true, "kinetic_energy": "F 70%, Fe 21%", "motion": "stretches Ag–F"}, {"frequency_cm-1": 240, "symmetry": "B1", "relative_intensity": null, "raman_active": true, "kinetic_energy": "F 100%", "motion": "bends FeF₆ groups"}, {"frequency_cm-1": 244, "symmetry": "A1 (∥ c)", "relative_intensity": 21, "raman_active": true, "kinetic_energy": "F 65%, Ca 32%", "motion": "bends FeF₆ groups"}, {"frequency_cm-1": 245, "symmetry": "A2", "relative_intensity": null, "raman_active": false, "kinetic_energy": "F 100%", "motion": "bends FeF₆ groups"}, {"frequency_cm-1": 248, "symmetry": "E (⊥ c)", "relative_intensity": 9, "raman_active": true, "kinetic_energy": "F 80%, Fe 17%", "motion": "bends FeF₆ groups"}, {"frequency_cm-1": 262, "symmetry": "E (⊥ c)", "relative_intensity": 5, "raman_active": true, "kinetic_energy": "F 68%, Fe 23%", "motion": "bends FeF₆ groups"}, {"frequency_cm-1": 265, "symmetry": "B2", "relative_intensity": null, "raman_active": true, "kinetic_energy": "F 81%", "motion": "bends FeF₆ groups"}, {"frequency_cm-1": 268, "symmetry": "A1 (∥ c)", "relative_intensity": 27, "raman_active": true, "kinetic_energy": "F 76%, Ca 23%", "motion": "bends FeF₆ groups"}, {"frequency_cm-1": 275, "symmetry": "E (⊥ c)", "relative_intensity": 26, "raman_active": true, "kinetic_energy": "F 46%, Ca 44%"}, {"frequency_cm-1": 296, "symmetry": "E (⊥ c)", "relative_intensity": 1, "raman_active": true, "kinetic_energy": "F 50%, Ca 33%, Fe 17%"}, {"frequency_cm-1": 301, "symmetry": "A1 (∥ c)", "relative_intensity": 2, "raman_active": true, "kinetic_energy": "F 49%, Fe 31%, Ca 19%", "motion": "bends FeF₆ groups"}, {"frequency_cm-1": 333, "symmetry": "B2", "relative_intensity": null, "raman_active": true, "kinetic_energy": "F 81%", "motion": "bends FeF₆ groups"}, {"frequency_cm-1": 344, "symmetry": "A1 (∥ c)", "relative_intensity": 36, "raman_active": true, "kinetic_energy": "F 80%", "motion": "bends FeF₆ groups"}, {"frequency_cm-1": 372, "symmetry": "E (⊥ c)", "relative_intensity": 1, "raman_active": true, "kinetic_energy": "F 86%", "motion": "stretches Fe–F antisymmetrically"}, {"frequency_cm-1": 377, "symmetry": "A1 (∥ c)", "relative_intensity": 0, "raman_active": true, "kinetic_energy": "F 100%", "motion": "stretches Fe–F antisymmetrically"}, {"frequency_cm-1": 378, "symmetry": "B2", "relative_intensity": null, "raman_active": true, "kinetic_energy": "F 96%", "motion": "stretches Fe–F antisymmetrically"}, {"frequency_cm-1": 392, "symmetry": "B2", "relative_intensity": null, "raman_active": true, "kinetic_energy": "F 80%, Ca 18%", "motion": "bends FeF₆ groups"}, {"frequency_cm-1": 433, "symmetry": "E (⊥ c)", "relative_intensity": 100, "raman_active": true, "kinetic_energy": "F 73%, Fe 26%", "motion": "stretches Fe–F antisymmetrically"}, {"frequency_cm-1": 445, "symmetry": "E (⊥ c)", "relative_intensity": 69, "raman_active": true, "kinetic_energy": "F 72%, Fe 28%", "motion": "stretches Fe–F antisymmetrically"}, {"frequency_cm-1": 455, "symmetry": "A1 (∥ c)", "relative_intensity": 36, "raman_active": true, "kinetic_energy": "F 77%, Fe 23%", "motion": "stretches Fe–F antisymmetrically"}, {"frequency_cm-1": 508, "symmetry": "B2", "relative_intensity": null, "raman_active": true, "kinetic_energy": "F 80%, Fe 20%", "motion": "stretches Fe–F"}, {"frequency_cm-1": 525, "symmetry": "A1 (∥ c)", "relative_intensity": 3, "raman_active": true, "kinetic_energy": "F 99%", "motion": "stretches Fe–F symmetrically"}, {"frequency_cm-1": 550, "symmetry": "B2", "relative_intensity": null, "raman_active": true, "kinetic_energy": "F 79%, Fe 16%", "motion": "stretches Fe–F"}]}, "structure": {"cell": {"a": 5.105, "c": 10.158}, "sites": [["Ag", "2a", 0, 0, 0], ["Ca", "2a", 0, 0, 0.3273], ["Fe", "2a", 0, 0, 0.6643], ["F", "4c", 0.1744, 0.1744, 0.5167], ["F", "4c", 0.1922, 0.1922, 0.799], ["F", "4c", 0.2317, 0.2317, 0.1763]], "relaxed_in": "r²SCAN+U (U = 2.5 eV on Fe)", "starting_structure": "a calculated one from the Alexandria database"}, "ground_state": {"method": "r²SCAN+U", "program": "dft", "energy_above_hull_meV_per_atom": 40, "magnetic_order": "antiferromagnetic"}, "notes_on_the_results": {"notes": ["The Born charges, as means over directions and each element's atoms, are 1.31 for Ag, 2.49 for Ca, 3.42 for Fe and −1.20 for F. A line's dipole needn't follow from the mean Born charges, since their principal values run from −2.01 to −0.66 for F.", "The lowest vibration at Γ, at 23 cm⁻¹, is too near zero to tell whether the crystal would distort."]}, "run_times": {"this_property": ["r²SCAN+U finite-difference Γ-point phonons with their ground state (36 atoms, 32 k-points, spin-polarised): 10 min on 16 vCPUs (Intel Xeon).", "r²SCAN+U single point with Berry-phase polarisation, 22 runs (36 atoms, 4×4×4 k-mesh, spin-polarised): 31 s to 2.5 min each on 16 vCPUs (Intel Xeon), summing to 25 min.", "HSE06 single point (36 atoms, 9 k-points, spin-polarised): 91 s on 16 vCPUs (Intel Xeon).", "HSE06 DFPT permittivity and Born charges with their ground state (36 atoms, 9 k-points, further k-points of its own for the field's response, spin-polarised): 9.6 min on 32 vCPUs (Intel Xeon).", "Together these used 15 vCPU-hours."]}}